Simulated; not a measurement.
{"formula": "Y3IrAgAuIn3", "space_group": "P-6", "property": "plasma frequency and Fermi velocity", "method": {"name": "r²SCAN", "program": "The DFT code and BoltzTraP2 26.3.1", "known_error": "In our tests on 28 metals, its plasma frequencies missed the measured ones by 13% in the median and were mostly too high, most of all in the magnets Fe and FeSn, at 1.7 and 2.6 times the measured."}, "notes": ["BoltzTraP2 interpolated the bands from 338 irreducible k-points. The sums over the Fermi surface are at 300 K, without spin–orbit coupling. The plasma frequency is Drude's, unscreened. All electrons are taken to have one mean free path λ, which isn't calculated. Correlations that make electrons heavier are left out."], "structure": {"cell": {"a": 7.832, "c": 3.781}, "sites": [["Y", "3j", 0.3121, 0.0647, 0], ["Ir", "1b", 0, 0, 0.5], ["Ag", "1c", "1/3", "2/3", 0], ["Au", "1f", "2/3", "1/3", 0.5], ["In", "3k", 0.0654, 0.6663, 0.5]], "relaxed_in": "r²SCAN", "starting_structure": "a calculated one from the Open Quantum Materials Database"}, "values": {"plasma_frequency_eV": 3.63, "rms_fermi_velocity_1e5_m_per_s": 4.81, "resistivity_times_mean_free_path_1e-16_ohm_m2": 20.2, "lowest_plasma_frequency_eV": 2.66, "highest_plasma_frequency_eV": 5.04, "resistivity_times_mean_free_path_along_best_axis_1e-16_ohm_m2": 11.2, "resistivity_times_mean_free_path_along_worst_axis_1e-16_ohm_m2": 33.5}, "ground_state": {"method": "r²SCAN", "program": "dft", "energy_above_hull_meV_per_atom": 0, "magnetic_order": "none"}, "notes_on_the_results": {"notes": ["The plasma frequency is 2.66 eV in the ab plane and 5.04 along c, with a root mean square of 3.63. On their own k-mesh, these sums have 0.49 states per eV and atom at the Fermi level.", "The resistivity times λ is 33.5 × 10⁻¹⁶ Ω m² in the ab plane and 11.2 along c, with a harmonic mean of 20.2."]}, "run_times": {"this_property": ["r²SCAN single point with band energies (9 atoms, 275 k-points, bands at 56 k-points): 22 s on 4 vCPUs (AMD EPYC).", "r²SCAN single point with band energies, 4 runs (9 atoms, 275 k-points): from 12 s (bands at 126 k-points) to 23 s (bands at 320 k-points) on 16 vCPUs (AMD EPYC), summing to 73 s.", "BoltzTraP2, band interpolation and Boltzmann transport, 3 runs (9 atoms, 6 bands): from 4 s (126 irreducible k-points) to 6 s (56 irreducible k-points) on 4 vCPUs (AMD EPYC), summing to 14 s.", "Together these used 22 vCPU-minutes."]}}